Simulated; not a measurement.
{"formula": "Sr4BiAsI2", "space_group": "P2/m", "property": "relaxed structure and formation energy", "method": {"name": "r²SCAN+rVV10", "program": "our DFT code"}, "notes": ["A learned potential took the relaxation's first steps, and DFT finished it. No distortion of lower symmetry was looked for, except any that an order of spins or orbitals brings, so the crystal may be unstable against one.", "The values with spin–orbit coupling rest on a further run, with no atom moved. All the others leave it out. In our tests on six compounds, our DFT code and VASP differed by 0.01 eV per atom on average in the coupling's effect on the formation energy.", "The hull is built from a list of measured and predicted phases of these elements, in the same method. Most of those were relaxed by a learned potential and then loosely by DFT, which in a few left the potential's cell as it was.", "Without spin–orbit coupling, which lowers free atoms of Tl, Pb, Bi and Po, the cohesive energy is too high.", "A label such as Sr1 counts that element's sites, in the structure's order.", "Our list of phases has no other structure of this formula, so none was compared.", "Its two gaps alone don't show whether spin–orbit coupling has inverted the bands.", "Without spin–orbit coupling, the gap in r²SCAN+rVV10 of a compound of Pb, Bi or Po can be far wider than the real one, as it is in PbTe and Bi₂Te₃.", "With spin–orbit coupling a gap in r²SCAN+rVV10 is usually too narrow, unless the bands are inverted, so it needn't be nearer the real one than the gap without."], "values": {"formation_energy_eV_per_atom": -1.575, "energy_above_hull_meV_per_atom": 20, "cohesive_energy_eV_per_atom": 3.61, "band_gap_eV": 1.2, "gap_is_direct": true, "least_direct_gap_eV": 1.2, "density_g_per_cm3": 4.87, "volume_Å3_per_atom": 37.87, "magnetic_order": "none", "formation_energy_with_spin_orbit_eV_per_atom": -1.562, "band_gap_with_spin_orbit_eV": 0.89, "least_direct_gap_with_spin_orbit_eV": 0.89, "dimensions_of_bonding": 3, "is_polar": false, "nearest_neighbours_Å": {"Sr–As": 3.1, "Sr–Bi": 3.23, "Sr–I": 3.51}, "neighbours": {"Sr1": "2 As at 3.13 Å, 1 Bi at 3.25 Å and 3 I (1 at 3.51 and 2 at 3.61 Å)", "Sr2": "1 As at 3.10 Å, 2 Bi at 3.23 Å and 3 I (2 at 3.51 and 1 at 3.64 Å) [SrAsI₃, all to one side, with angles of 83, 85, 92 and 173°]", "Bi": "6 Sr (4 at 3.23 and 2 at 3.25 Å) [octahedron, angles 81 to 99°]", "As": "6 Sr (2 at 3.10 and 4 at 3.13 Å)", "I1": "6 Sr (4 at 3.61 and 2 at 3.64 Å)", "I2": "6 Sr at 3.51 Å"}, "lowest_mixture_of_other_formulas": [{"formula": "Sr2AsI", "space_group": "R-3m", "share_of_atoms": 0.5, "formation_energy_eV_per_atom": -1.707, "structure_is_by_analogy": true}, {"formula": "Sr2BiI", "space_group": "C2/c", "share_of_atoms": 0.5, "formation_energy_eV_per_atom": -1.484, "structure_is_from": "Alexandria"}], "energy_above_that_mixture_meV_per_atom": 20}, "structure": {"cell": {"a": 8.22, "b": 4.73, "c": 8.26, "beta": 109.38}, "sites": [["Sr", "2m", 0.276, 0, 0.7951], ["Sr", "2n", 0.2499, 0.5, 0.2097], ["Bi", "1a", 0, 0, 0], ["As", "1e", 0.5, 0.5, 0], ["I", "1f", 0, 0.5, 0.5], ["I", "1g", 0.5, 0, 0.5]], "relaxed_in": "r²SCAN+rVV10", "before_relaxation": {"source": "a calculated one from the Alexandria database", "space_group": "P2/m", "cell": {"a": 8.307, "b": 4.775, "c": 8.403, "beta": 109.25}, "sites": [["Sr", "2m", 0.2772, 0, 0.7974], ["Sr", "2n", 0.2499, 0.5, 0.2075], ["Bi", "1a", 0, 0, 0], ["As", "1e", 0.5, 0.5, 0], ["I", "1f", 0, 0.5, 0.5], ["I", "1g", 0.5, 0, 0.5]]}}, "notes_on_the_results": {"notes": ["Through its 2 As and 3 I, Sr1 shares edges with 8 Sr, and corners with 9 Sr (Sr–As/I–Sr 85 to 180°). Through its 1 As and 3 I, Sr2 shares edges with 5 Sr, and corners with 10 Sr (Sr–As/I–Sr 85 to 180°). That count leaves out Bi.", "The formation energy is relative to fcc Sr (ferromagnetic in r²SCAN+rVV10, unlike the real metal; the moments lower that metal by about 8 meV per Sr atom), rhombohedral Bi, grey As and solid I₂.", "No moments survive from a start with parallel spins.", "The band gap is direct, at Γ."], "on_the_method": {"known_error": "On compounds with a large volume per atom in our tests, it missed measured formation enthalpies by 0.06 eV per atom and volumes by 1.7% on average. Its competing phases and elements may have used any of our builds. Put on one zero, their energies agreed within 0.13 meV per atom in nine of ten, but about one magnetic run in fifty ended in another state."}}, "run_times": {"relaxation_and_ground_state": ["The learned potential PET-MAD, first guess at the structure, which DFT may not use (8 atoms): 10 s on 4 vCPUs (AMD EPYC).", "Our DFT code, r²SCAN+rVV10 single point, 2 runs (8 atoms): 8 s (24 k-points) and 25 s (32 k-points, spin-polarised) on 4 vCPUs (Intel Xeon).", "Our DFT code, r²SCAN+rVV10 relaxation (8 atoms, 32 k-points, 6 steps): 26 s on 4 vCPUs (Intel Xeon).", "Our DFT code, r²SCAN+rVV10 relaxation (8 atoms, 120 k-points, 2 steps): 10 s on 16 vCPUs (Intel Xeon).", "Our DFT code, r²SCAN+rVV10 single point with band energies (8 atoms, 32 k-points, bands at 88 k-points): 18 s on 16 vCPUs (Intel Xeon).", "Our DFT code, r²SCAN+rVV10 single point with band energies (8 atoms, 32 k-points, bands at 19 k-points): 17 s on 4 vCPUs (Intel Xeon).", "Our DFT code, r²SCAN+rVV10+SOC single point with band energies, 2 runs (8 atoms, 24 k-points): 6 s (bands at 12 k-points) and 8 s (with a search for the band edges over many further k-points) on 16 vCPUs (AMD EPYC).", "Together these used 17 vCPU-minutes."]}}